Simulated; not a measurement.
{"formula": "CaAg2(CO3)2", "space_group": "P-3", "property": "lattice thermal conductivity", "of": {"temperature_K": 300}, "method": {"name": "harmonic phonons by finite displacements in r²SCAN+rVV10", "program": "Our DFT code for the forces and phonopy 4.13 for the interpolation, with our own scripts for the force constants and sums", "known_error": "In our tests of r²SCAN, 11 of 136 crystals with a measured structure had an imaginary mode, and in 7 crystals whose lowest mode was at 20i to 73i cm⁻¹, VASP's lay within 9 cm⁻¹ of it."}, "notes": ["The remaining notes are on the crystal's structure and ground state.", "r²SCAN+rVV10 puts Cu's and Ag's filled d levels too high, so such a compound's gap is typically 0.8 to 1.5 eV too narrow, and can close."], "structure": {"cell": {"a": 5.319, "c": 5.811}, "sites": [["Ag", "2d", "1/3", "2/3", 0.2888], ["Ca", "1a", 0, 0, 0], ["C", "2d", "1/3", "2/3", 0.7694], ["O", "6g", 0.1242, 0.4014, 0.7686]], "relaxed_in": "r²SCAN+rVV10", "starting_structure": "a calculated one from the Alexandria database"}, "values": {"conductivity_W_per_m_K": null}, "ground_state": {"method": "r²SCAN+rVV10", "program": "our DFT code", "energy_above_hull_meV_per_atom": 72, "magnetic_order": "none"}, "notes_on_the_results": {"notes": ["No conductivity was calculated, since the Boltzmann equation needs every phonon to be real.", "There are imaginary modes at 1 of the 4 wavevectors that were calculated. The lowest calculated mode is 28i cm⁻¹ at A. It has 55% of its kinetic energy on Ag, 26% on O and 12% on Ca, and moves the atoms mostly perpendicular to c. So the crystal would distort at 0 K, unless zero-point motion prevents it. Heat can make such a structure stable, which harmonic phonons can't show."]}, "run_times": {"this_property": ["Our DFT code, r²SCAN+rVV10 single point (11 atoms, 144 k-points): 20 s on 4 vCPUs (Intel Xeon).", "Our DFT code, r²SCAN+rVV10 single point, 54 runs: from 6 s (11 atoms, 144 k-points) to 33 s (22 atoms, 72 k-points) on 16 vCPUs, summing to 13 min.", "Our DFT code, r²SCAN DFPT permittivity and Born charges with their ground state (11 atoms, 81 k-points, further k-points of its own for the field's response): 16 s on 16 vCPUs (Intel Xeon).", "phonopy, phonon spectrum and thermal properties from given force constants (11 atoms): 5 s on 4 vCPUs (AMD EPYC).", "phonopy, phonon density of states from given force constants (11 atoms): 3 s on 4 vCPUs (AMD EPYC).", "Together these used 3.6 vCPU-hours."]}}